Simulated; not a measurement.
{"formula": "Y8GaSn2", "space_group": "C2/m", "property": "magnetic ground state among collinear orders", "method": {"name": "r²SCAN", "program": "dft", "known_error": "On metals with no moment on V to Ni or in an f shell in our tests, it told rightly whether a magnet has a net moment or is an antiferromagnet in 4 of 7, gave moments to 7 of 18 that have no magnetic order, and made weak magnets' moments several times too large. Its competing phases and elements may have used any of our builds. Put on one zero, their energies agreed within 0.13 meV per atom in nine of ten, but about one magnetic run in fifty ended in another state."}, "notes": ["The moments are spins alone, and a site's is that within a sphere whose radius is about 0.4 of its atom's shortest bond.", "A label such as Y1 counts that element's sites, in the structure's order.", "The values with spin–orbit coupling rest on a further run, with no atom moved and the spins started along c. All the others leave it out.", "The polarisation is averaged over about 0.1 eV."], "caution": "Some of these results are doubtful; see the notes after them.", "structure": {"cell": {"a": 19.4, "b": 5.044, "c": 6.74, "beta": 104.63}, "sites": [["Y", "4i", 0.0899, 0, 0.465], ["Y", "4i", 0.1535, 0, 1.0008], ["Y", "4i", 0.2819, 0, 0.6777], ["Y", "4i", 0.4789, 0, 0.2181], ["Ga", "2a", 0, 0, 0], ["Sn", "4i", 0.3203, 0, 0.2453]], "relaxed_in": "r²SCAN", "starting_structure": "a calculated one from the Alexandria database"}, "values": {"magnetic_order": "ferromagnetic", "kind_of_order_is_decided_in_this_method": true, "net_moment_μB_per_formula_unit": 0.54, "magnetisation_T": 0.02, "site_moments_μB": {"Y1": 0.08}, "spin_polarisation_at_fermi_level_percent": 5, "with_spin_orbit": {"net_spin_moment_μB_per_formula_unit": 0.59}, "without_it_on_the_same_k_points": {"net_spin_moment_μB_per_formula_unit": 0.59}, "list_of_orders": [{"order": "parallel spins", "energy_meV_per_magnetic_atom": 0}, {"order": "no moments", "energy_meV_per_magnetic_atom": 5.7}]}, "ground_state": {"method": "r²SCAN", "program": "dft", "energy_above_hull_meV_per_atom": 121}, "notes_on_the_results": {"notes": ["By their coarse meshes of k-points, the list's energies can be several meV off.", "DFT often gives a metal weak moments that the real one lacks, so this one's may not be real.", "This is the lowest state found from 11 collinear starts. The list's distances and energies, per magnetic atom, are from rougher runs with fewer k-points, on the structure relaxed from parallel spins. With the two compared states relaxed and with the full k-points, the best other state lies 5.5 meV per magnetic atom higher. Most of the moment lies outside the spheres of the atoms that count as magnetic, so these energies aren't couplings between those atoms' spins. The atoms that count as magnetic here are 1/4 of the Y."]}}